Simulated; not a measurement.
{"formula": "Sr6CaHf(BO3)6", "space_group": "R-3", "property": "point defect", "of": {"defect": "O vacancy", "site": ["O", "18f", 0.0068, 0.2641, 0.1906]}, "method": {"name": "DD-RSH-CAM supercell at one k-point, with the atoms held where r²SCAN left them after a search in PBEsol, and corrected for its size", "program": "VASP 6.6.1, with our DFT code for the band gap and the permittivities, and pydefect 0.10.1 for the correction", "known_error": "Seven anion vacancies' levels were 0.2 eV from measured ones on average."}, "notes": ["Charges from +2 to −2 were calculated, in a supercell of 128 atoms whose images lie 12.3 Å apart. There, at one mean-value k-point, away from Γ, VASP relaxed twelve defect structures with PBEsol, and then, with r²SCAN, the best at each charge that the defect held. A relaxation stops, often at its first step in the second functional, once it is predicted to gain under 4 meV more in the first or 8 meV in the second, and that gain is counted. One that runs out of steps may have up to 50 meV left. The size correction (after Kumagai and Oba) uses a static permittivity of 11.5 to 11.7 by axis. Of three sites it is on the one that is lowest at a charge of +2, by 0.93 and 1.20 eV in PBEsol. Its other charges were started only there, and on another site its levels may differ.", "The remaining notes are on the crystal's structure and ground state.", "The gap in r²SCAN is typically 20 to 30% too narrow, by our tests."], "caution": "Some of these results are doubtful; see the notes after them.", "structure": {"cell": {"a": 12.291, "c": 9.325}, "sites": [["Sr", "18f", 0.0362, 0.4666, 0.3128], ["Ca", "3a", 0, 0, 0], ["Hf", "3b", 0, 0, 0.5], ["B", "18f", 0.0597, 0.1961, 0.2376], ["O", "18f", 0.0068, 0.2641, 0.1906], ["O", "18f", 0.0345, 0.8669, 0.1538], ["O", "18f", 0.0437, 0.1587, 0.3825]], "relaxed_in": "r²SCAN", "starting_structure": "a calculated one from the Materials Cloud three-dimensional crystals database, as copied in the data set Massive Atomic Diversity"}, "values": {"host_band_gap_eV": 8.57, "stable_charges": [2, 0, -1, -2], "transition_levels": [{"charges": "+2/0", "above_valence_band_eV": 5.52, "below_conduction_band_eV": 3.04}, {"charges": "0/-1", "above_valence_band_eV": 7.52, "below_conduction_band_eV": 1.05}, {"charges": "-1/-2", "above_valence_band_eV": 7.94, "below_conduction_band_eV": 0.63}]}, "ground_state": {"method": "r²SCAN", "program": "our DFT code", "energy_above_hull_meV_per_atom": 0, "magnetic_order": "none"}, "notes_on_the_results": {"notes": ["VASP then ran DD-RSH-CAM on five of the defect's structures and on the perfect cell, with the atoms held. Those are the states that were stable in r²SCAN or might become so, and the hybrid hasn't tested any other charge. The valence-band top is the perfect cell's highest level, moved by r²SCAN's step from its k-point to the true top, and the gap of 8.6 eV is DD-RSH-CAM's by our DFT code. These values leave out spin–orbit coupling, which narrows the ground state's gap by 0.03 eV. DD-RSH-CAM's share of exact exchange falls from 100% at short range to 33% at long range, which is the inverse of the crystal's electronic permittivity, and is half way between at 0.3 Å. Where a band edge is made of d levels whose shell isn't full, DD-RSH-CAM's gap can be far too wide: by 1 to 3 eV in the monoxides from MnO to NiO (Liu et al., 2020, J. Phys.: Condens. Matter 32, 015502). In our tests it is 0.7 eV too wide in TiO₂, whose shell is empty, and in LiCoO₂, whose cobalt has no moment, it is 6.5 eV where HSE06 gives 4.2.", "As the Fermi level rises through the gap, the defect's charge goes from +2 to 0, then −1, then −2. (+2/0) lies 5.52 eV above the valence-band top and 3.04 eV below the conduction-band bottom. It takes more than one electron at once (negative U), and there the charge +1 lies 0.46 eV higher. (0/−1) lies 7.52 eV above the valence-band top and 1.05 eV below the conduction-band bottom. (−1/−2) lies 7.94 eV above the valence-band top and 0.63 eV below the conduction-band bottom.", "Counting from the valence-band top, the study from r²SCAN's energies, in HSE06's gap of 6.5 eV, has (+2/0) at 3.85 eV; (0/−1) at 5.86 eV; (−1/−2) at 6.24 eV. That puts (+2/0) 2.62 eV, (0/−1) 0.61 eV and (−1/−2) 0.22 eV below HSE06's conduction-band bottom.", "At a charge of +2, its nearest B (at first 1.36 Å away) moves about 0.6 Å outwards. At a charge of 0, its nearest B (at first 1.36 Å away) moves about 0.15 Å inwards. At a charge of −1, with one unpaired electron and 65% of the atoms' spin on one B, one Hf and one O, its nearest B (at first 1.36 Å away) moves about 0.2 Å inwards. At a charge of −2, its nearest B (at first 1.36 Å away) moves about 0.1 Å inwards.", "At a charge of 0, DD-RSH-CAM leaves a force of 0.9 eV/Å, net of any in the perfect cell, on an atom, so that state might gain up to some tenths of an eV by relaxing.", "In the study in r²SCAN, the last electron at a charge of −1 and −2 is bound hardly more deeply, if at all, than one that traps itself in the perfect crystal, which gains 1.00 eV with its self-interaction avoided. So it may belong or pass to the host, and those charges may not be stable."]}, "run_times": {"this_property": ["Our DFT code, r²SCAN DFPT permittivity and Born charges with their ground state (32 atoms, 3×3×3 k-mesh, further k-points of its own for the field's response): 21 s on 16 vCPUs (AMD EPYC).", "Our DFT code, RPA@r²SCAN dielectric matrix at one q-point with its ground state (32 atoms, 1 k-point, 1,697 empty bands, 150 eV screening cutoff): 35 s on 16 vCPUs (AMD EPYC).", "Our DFT code, DD-RSH-CAM single point (32 atoms, 3×3×3 k-mesh): 1.8 min on 16 vCPUs (AMD EPYC).", "Our DFT code, DD-RSH-CAM's screened stand-in single point with band energies (32 atoms, 3×3×3 k-mesh, bands at 1 k-point): 2.1 min on 16 vCPUs (AMD EPYC).", "Our DFT code, HSE06 single point with band energies (32 atoms, 3×3×3 k-mesh, bands at 1 k-point): 1.8 min on 16 vCPUs (AMD EPYC).", "Our DFT code, r²SCAN single point with band energies (32 atoms, 54 k-points, bands at 4 k-points): 8 s on 16 vCPUs (AMD EPYC).", "Our DFT code, r²SCAN DFPT Γ-point phonons, permittivity and Born charges with their ground state (32 atoms, 3×3×3 k-mesh, further k-points of its own for the field's response): 65 s on 16 vCPUs (AMD EPYC).", "pydefect, finite-size charge corrections, 18 runs: 2 to 4 s each on 4 vCPUs, summing to 43 s.", "Its runs, timed or not, include those on the perfect crystal, and the semilocal search for the defect's structures."]}}